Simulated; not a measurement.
{"formula": "V3BO6", "space_group": "Pnma", "property": "magnetic ground state among collinear orders", "method": {"name": "r²SCAN+U (U = 1 eV on V)", "program": "dft", "known_error": "On oxides and halides with a U in our tests, it told rightly whether a magnet has a net moment or is an antiferromagnet in 158 of 184, missed measured ordered moments by 0.3 μB on average, and gave an order to 10 of 11 that really have none. Its competing phases and elements may have used any of our builds. Put on one zero, their energies agreed within 0.13 meV per atom in nine of ten, but about one magnetic run in fifty ended in another state."}, "notes": ["The moments are spins alone, and a site's is that within a sphere whose radius is about 0.4 of its atom's shortest bond.", "A label such as V1 counts that element's sites, in the structure's order.", "In our tests on oxides, the gap in r²SCAN with a U missed measured ones by 0.5 eV on average, and was about as often too wide as too narrow."], "caution": "Some of these results are doubtful; see the notes after them.", "structure": {"cell": {"a": 10.179, "b": 8.575, "c": 4.427}, "sites": [["V", "4c", 0.0913, 0.25, 0.0347], ["V", "8d", 0.1295, 0.5693, 0.526], ["B", "4c", 0.2786, 0.25, 0.5952], ["O", "4c", 0.2752, 0.25, 0.273], ["O", "4c", 0.4128, 0.25, 0.7316], ["O", "8d", 0.0311, 0.0828, 0.2696], ["O", "8d", 0.2126, 0.1104, 0.7384]], "relaxed_in": "r²SCAN+U (U = 1 eV on V)", "starting_structure": "a calculated one from the Materials Project"}, "values": {"magnetic_order": "ferromagnetic", "kind_of_order_is_decided_in_this_method": true, "net_moment_μB_per_formula_unit": 6.0, "magnetisation_T": 0.72, "site_moments_μB": {"V1": 1.51, "V2": 1.5, "O3": -0.04}, "list_of_orders": [{"order": "parallel spins", "energy_meV_per_magnetic_atom": 0}, {"order": "spins opposed in none of the V2–V2 pairs at 2.90 Å, none at 3.10 Å, all of the V1–V2 pairs at 3.24 Å, none at 3.52 Å and all of the V1–V1 pairs at 5.43 Å", "energy_meV_per_magnetic_atom": 4.2}, {"order": "spins opposed in half of the V2–V2 pairs at 2.90 Å, half at 3.10 Å, 3/4 of the V1–V2 pairs at 3.24 Å, 1/4 at 3.52 Å and all of the V1–V1 pairs at 5.43 Å", "energy_meV_per_magnetic_atom": 6.7}, {"order": "spins opposed in all of the V2–V2 pairs at 2.90 Å, all at 3.10 Å, half of the V1–V2 pairs at 3.24 Å, half at 3.52 Å and none of the V1–V1 pairs at 5.43 Å", "energy_meV_per_magnetic_atom": 9.1}]}, "ground_state": {"method": "r²SCAN+U", "program": "dft", "energy_above_hull_meV_per_atom": 0}, "notes_on_the_results": {"notes": ["By their coarse meshes of k-points, the list's energies can be several meV off.", "This is the lowest state found from 55 collinear starts. The list's distances and energies, per V, are from rougher runs with fewer k-points, on the structure relaxed from parallel spins. With the two compared states relaxed and with the full k-points, the best other state (spins opposed in all of the V2–V2 pairs at 2.90 Å, all at 3.10 Å, half of V1–V2 at 3.24 Å, half at 3.52 Å and none of V1–V1 at 5.43 Å) lies 2.4 meV per V higher. The gap depends on the magnetic order: on the k-points of the final runs in r²SCAN+U, an order with opposed spins at +2.4 meV per V has a gap about 0.4 eV wider than the given order's. The list leaves out further states, from +9.2 up.", "The electrons with a U may settle in several states, and this is the lowest that a search found in this cell."]}}